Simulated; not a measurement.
{"formula": "C6H4Ag2N8", "space_group": "Pna2_1", "property": "point defect", "of": {"defect": "Ag vacancy", "site": ["Ag", "4a", 0.15, 0.7929, 0.3896]}, "method": {"name": "r²SCAN+rVV10 supercell at one k-point, searched from several starting structures in PBEsol, corrected for its size, and set against HSE06's band edges", "program": "VASP 6.6.1, with our DFT code for the band edges and the permittivity, and pydefect 0.10.1 for the correction", "known_error": "This sort of defect wasn't checked systematically, but donors' levels deeper than 0.1 eV were 0.4 eV from measured ones on average, and anion vacancies' 0.6 eV, and localised holes were up to 0.8 eV too deep; formation energies were 0.5 eV off for Schottky and Frenkel pairs, nearly all in halides, and a like calculation of neutral oxygen vacancies was 0.8 eV off."}, "notes": ["The remaining notes are on the crystal's structure and ground state.", "r²SCAN makes azides too stable beside N₂. So an azide can seem stable though the real one would release energy by giving off N₂.", "The gap in r²SCAN+rVV10 is typically 20 to 30% too narrow, by our tests."], "caution": "Some of these results are doubtful; see the notes after them.", "values": {"host_band_gap_eV": 2.84, "stable_charges": [0, -1], "further_charges_may_be_stable": true, "transition_levels": [{"charges": "0/-1", "above_valence_band_eV": 1.38, "below_conduction_band_eV": 1.47, "kind": "hole localised at the defect"}], "formation_energy_with_fermi_level_at_valence_band_top_eV": {"0": 0.46, "-1": 1.84}, "formation_energy_with_fermi_level_in_mid_gap_eV": 0.41, "growth_for_these_energies": {"chemical_potentials_from_elements_at_0_K_eV": {"Ag": 0.0}, "in_equilibrium_with": ["the phases into which the crystal would decompose, in its place", "elemental Ag", "elemental C", "solid C₃H₆N₆"]}, "unpaired_electrons": {"0": 1, "-1": 0}, "capture_of_a_carrier": {"charge_before": 0, "captures": "electron", "zero_phonon_line_eV": 1.47, "relaxation_energy_eV": 0.69, "mean_phonon_energy_meV": 60, "huang_rhys_factor": null, "classical_barrier_to_nonradiative_capture_eV": 0.21, "emission_peak_if_radiative_eV": 0.77, "emission_width_at_300_K_eV": 0.53}}, "structure": {"cell": {"a": 12.65, "b": 3.493, "c": 19.871}, "sites": [["Ag", "4a", 0.1447, 0.1579, 0], ["Ag", "4a", 0.15, 0.7929, 0.3896], ["C", "4a", 0.1386, 0.6438, 0.6753], ["C", "4a", 0.1427, 0.3927, 0.7907], ["C", "4a", 0.1543, 0.9729, 0.1542], ["C", "4a", 0.1883, 0.7113, 0.6145], ["C", "4a", 0.1969, 0.9052, 0.2173], ["C", "4a", 0.1964, 0.4846, 0.7281], ["N", "4a", 0.0079, 0.6694, 0.0359], ["N", "4a", 0.0194, 0.2742, 0.8595], ["N", "4a", 0.0374, 0.3787, 0.7966], ["N", "4a", 0.0693, 0.305, 0.5036], ["N", "4a", 0.1101, 0.2265, 0.8917], ["N", "4a", 0.1491, 0.2803, 0.4725], ["N", "4a", 0.1889, 0.2986, 0.8491], ["N", "4a", 0.2103, 0.1219, 0.1032], ["H", "4a", 0.0558, 0.7122, 0.6817], ["H", "4a", 0.0734, 0.8957, 0.1426], ["H", "4a", 0.1461, 0.8384, 0.573], ["H", "4a", 0.1472, 0.7795, 0.2559]], "relaxed_in": "r²SCAN+rVV10", "starting_structure": "a measured one from the Crystallography Open Database"}, "ground_state": {"method": "r²SCAN+rVV10", "program": "our DFT code", "energy_above_hull_meV_per_atom": 359, "magnetic_order": "none"}, "notes_on_the_results": {"notes": ["Charges from +3 to −1 were calculated, in a supercell of 240 atoms whose images lie 10.5 Å apart. There, at one mean-value k-point, away from Γ, VASP relaxed 16 defect structures with PBEsol, and then, with r²SCAN+rVV10, the best at each charge that the defect held. A relaxation stops, often at its first step in the second functional, once it is predicted to gain under 4 meV more in the first or 8 meV in the second, and that gain is counted. One that runs out of steps may have up to 50 meV left. The size correction (after Kumagai and Oba) uses a static permittivity taken as 4.9 to 6.0 by axis. In our DFT code's perturbation theory with r²SCAN a polar vibration is too near zero in frequency to fix the permittivity, and that vibration is taken as real and very soft. Of two sites it is on the one that is lowest at a charge of +1, by 0.42 eV in PBEsol. Its other charges were started only there, and on another site its levels may differ.", "Aligned by the mean electrostatic potential, HSE06's valence-band top lies 0.52 eV below r²SCAN+rVV10's, and its conduction-band bottom 0.43 eV above r²SCAN+rVV10's, whose gap is 1.89 eV with the supercell's settings. Unless it is said below, a deep level stays put while those edges move, so its depth changes by that edge's shift.", "At the level (0/−1) the hole is localised on a single Ag (one with 4 N neighbours). Its energy is taken from the orbital that it empties, in the distorted cell with that orbital filled, since r²SCAN would spread it out, and moves with the valence-band top from r²SCAN to HSE06. It isn't known whether the defect can turn positive, since no starting structure put a second hole into the first one's distortion.", "At a charge of −1, its 4 nearest N (at first 2.19 to 2.43 Å away) move by under 0.05 Å on average, and its nearest H (at first 2.66 Å away) moves about 0.05 Å inwards. At a charge of 0 the defect has the localised hole. 55% of its orbital is on one Ag, with 13% in all on two N nearby. The Ag's 4 bonds to N, of 2.19 to 2.57 Å, change by between −0.27 and +0.16 Å. The Ag moves 0.24 Å relative to those neighbours. Farther out, one Ag at 3.27 Å moves most, by 0.64 Å.", "By these energies the crystal can't form from H₂ and N₂ at 1000 K and 1 bar (−0.71 eV for H and −1.03 eV for N), so, of the growths that its competing phases allow, the one that needs the least of those gases is taken, whether or not it is the best. These energies put the crystal 350 meV per atom above its competing phases of other formulas, so it is taken as level with them, which narrows the chemical potentials' range or fixes them.", "At a charge of 0 the defect can capture an electron from the conduction-band bottom, which frees 1.47 eV. The atoms then move, by 8.6 amu^½ Å in mass-weighted distance, and give 0.69 eV to phonons, so the emission peaks at 0.77 eV. Of that relaxation, 0.16 eV is the correction for the cell's size, mostly for the ions' polarisation beyond it. The motion and its forces are only those within the cell. By the forces that set off that motion, the phonons' mean energy is 60 meV, and so the Huang–Rhys factor is 12. That makes the band 0.48 eV wide at half its height in the cold, and 0.53 eV at 300 K. The two states' parabolas cross 0.21 eV up, which is the classical barrier to capture without light. Any error in HSE06's gap passes into these energies. Stiff modes rule the phonons' mean energy, and far softer ones the atoms' motion, so that Huang–Rhys factor can't be trusted. The electron is taken from its band's edge, though by this method it first traps itself in this crystal, by perhaps 0.22 eV, which would lower the zero-phonon line by as much. In our tests in GaN, this method's emission peaks were 0.15 to 0.9 eV too low.", "By this method a hole also traps itself in the perfect crystal, by 0.60 eV, so no more than the rest of its depth binds it to the defect.", "With the Fermi level less than 1.01 eV below the conduction-band bottom its energy is below zero, so it would form until it had pushed the Fermi level back. No growth is in equilibrium with so unstable a crystal. Its own atoms' chemical potentials are on average 0.35 eV higher than those that are used, and one element's may be many times that, which would shift the formation energies, but not the levels.", "HSE06 often makes so wide a gap too narrow, by a few tenths of an eV or, in the widest, by over 2 eV, so levels may lie further from one edge or both than is given, and one just inside the true gap may be missed. The edges' error also passes into the formation energies of charged states, and of those with a shallow or localised carrier.", "The remaining notes are on the crystal's structure and ground state.", "Its volume ends 5% smaller than in the measured structure from which it began."]}, "run_times": {"this_property": ["Our DFT code, r²SCAN single point, 2 runs (80 atoms): 19 s (12 k-points) and 85 s (54 k-points) on 16 vCPUs (Intel Xeon).", "Our DFT code, r²SCAN single point with band energies, 3 runs (80 atoms): from 30 s (12 k-points, bands at 8 k-points) to 48 s (24 k-points, bands at 4 k-points) on 16 vCPUs (Intel Xeon), summing to 2.0 min.", "Our DFT code, HSE06 single point with band energies (80 atoms, 10 k-points, bands at 2 k-points): 6.5 min on 32 vCPUs (Intel Xeon).", "Our DFT code, r²SCAN DFPT Γ-point phonons, permittivity and Born charges with their ground state (80 atoms, 20 k-points, further k-points of its own for the field's response): 26 min on 16 vCPUs (Intel Xeon).", "pydefect, finite-size charge corrections, 39 runs: 2 to 6 s each on 4 vCPUs, summing to 2.8 min.", "Its runs, timed or not, include those on the perfect crystal, and any on an element, but not those behind its hull of competing phases."]}}